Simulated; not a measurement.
{"kind": "a ferroelectric domain wall in a random alloy", "material": "Al₀.₆₃₀Sc₀.₃₇₀N", "phase": "wurtzite (P6₃mc), whose non-polar parent has flat hexagonal layers. That phase is assumed, and needn't be the stable one, nor switch in practice", "condition": "on its own relaxed lattice", "wall": "180° wall on (10-10), the zigzag inversion boundary IDB*", "method": "Plane-wave PAW DFT at 0 K, with no applied field and no zero-point energy, in the DFT code, whose builds are named with the runs below. The main method is r²SCAN+rVV10, on whose forces the structures were relaxed. The periodic cell has 216 sites and two walls, and is 26 Å long. It holds one random arrangement (number 1), with the guests spread evenly over the planes, and its lattice is the single domain's, relaxed in the host's shape. The wall's energy is the mean of four walls, from two cells in which the domains have changed places, so that the alloy's local preference for either domain cancels. One wall was then put at four places, 2.8 Å apart, which climbing elastic bands join, with the wall held flat, so that all the rows of atoms in one plane reverse together. A wall that moves row by row meets lower barriers. The learned potential PET-MAD proposed starts and steps. It relaxed 6 shaken copies of each single domain, 11 of each place of the wall and several starting paths for each band, and DFT tried the lowest. A copy of a single domain in which a row had reversed wasn't counted, though in a rich alloy one can be lower. The values in r²SCAN, PBEsol, LDA and HSE06 are single points on the main method's structures, stretched as each one's lattice of the pure host is, which tend to agree better than separate relaxations would. In a rich alloy the pure host's stretch leaves the other methods under stress. The DFT code's energies are on a shifted 2×2×1 k-mesh, at a cutoff of 540 eV (510 in HSE06). Its search for lower electronic states was on for each of those points, which were closed shells, without spin.", "numerical_checks": "One arrangement in a small cell is only a sample. Along one series of AlScN the wall's energy strayed from a smooth trend by up to about 20%. Barriers hold only for the cell that is named, since in AlN eight lone defects' effects on one changed by 100% of their mean size, on average, in a cell of twice the area.", "series": ["The 180° wall on (10-10), the zigzag inversion boundary IDB*, in AlN alloyed with Sc, in arrangement 1, changing the share of its Al that is replaced", "The 180° wall on (10-10), the zigzag inversion boundary IDB*, in AlN with about 38% of its Al replaced, in arrangement 1, changing the guests"], "lab_check": "No measured barrier or binding energy was found, nor any directly measured wall energy, so those are unchecked. The main method met five of six marks on walls' structure and gap, which were set beforehand. At GaN's (10-10) wall one domain's Ga layers lie 7.5 pm along c from the other's N layers, against a measured 8 ± 1 (7% less), and the wall expands by 4.7 pm, against 0 ± 4, which is the miss (1.7% of the planes' spacing; Labat et al., doi:10.1021/acsnano.5b03857). That plane is lower than (11-20), as is seen. The gap there is unchanged within 0.4%, where luminescence suggests a fall of 0.55% (arXiv:1607.04036). That met its mark only barely, so small changes of a gap shouldn't be trusted. In GaN with 31% Sc, the steps between facing columns are 2% larger for the metals, and 15% smaller for N, than those imaged in a film that its authors modelled at that share (arXiv:2312.08645).", "wall_energy_mJ_per_m2": {"r²SCAN+rVV10": 161, "r²SCAN": 155, "PBEsol": 148, "LDA": 155, "HSE06": 151}, "mean_barrier_of_the_three_steps_in_both_directions_mJ_per_m2": {"r²SCAN+rVV10": 313, "r²SCAN": 315, "PBEsol": 280, "LDA": 293, "HSE06": 308}, "agreement": "The methods agree on the sign of the wall's energy, and span 8% of the largest value. The methods agree on the sign of the mean barrier to one step of the wall, and span 11% of the largest value.", "frame": "The wall lies in the xy plane, with the domain A above it and B below, and a step moves it upwards, so that B grows. From the non-polar parent, A's cations are shifted against its anions towards +x, and B's towards −x, and at a 90° wall both towards +z as well. A row is a line of atoms along x.", "steps": [{"band": 1, "cations_in_the_rows_that_reverse": {"Al": 8, "Sc": 4}, "barrier_upwards_and_downwards_eV": {"r²SCAN+rVV10": [1.941, 2.478], "r²SCAN": [1.969, 2.496], "PBEsol": [1.753, 2.221], "LDA": [1.797, 2.284], "HSE06": [1.935, 2.452]}}, {"band": 2, "cations_in_the_rows_that_reverse": {"Al": 7, "Sc": 5}, "barrier_upwards_and_downwards_eV": {"r²SCAN+rVV10": [1.686, 1.565], "r²SCAN": [1.707, 1.584], "PBEsol": [1.544, 1.418], "LDA": [1.575, 1.454], "HSE06": [1.677, 1.559]}}, {"band": 3, "cations_in_the_rows_that_reverse": {"Al": 8, "Sc": 4}, "barrier_upwards_and_downwards_eV": {"r²SCAN+rVV10": [1.905, 1.932], "r²SCAN": [1.908, 1.926], "PBEsol": [1.683, 1.719], "LDA": [1.749, 1.794], "HSE06": [1.841, 1.855]}}], "in_r²SCAN+rVV10": {"lattice_Å": {"a": 3.285, "c": 4.975}, "shift_between_the_domains_as_a_share_of_the_pure_host's": 0.859, "wall's_area_in_the_cell_Å2": 98.1, "pure_host's_wall_energy_mJ_per_m2": 257, "bonds_and_charges": {"about": "An ion's neighbours are the counter-ions within 1.27 times the mean of its three shortest bonds.", "in_a_single_domain": {"Al": {"ions_by_number_of_neighbours": {"4": 68}, "shortest_mean_longest_bond_Å": [1.837, 1.911, 2.047], "least_and_most_Bader_charge": [2.48, 2.5]}, "N": {"least_and_most_Bader_charge": [-2.5, -1.79]}, "Sc": {"ions_by_number_of_neighbours": {"4": 37, "5": 3}, "shortest_mean_longest_bond_Å": [2.011, 2.087, 2.621], "least_and_most_Bader_charge": [1.87, 1.91]}}, "within_2.9_Å_of_the_walls": {"Al": {"ions_by_number_of_neighbours": {"4": 30}, "shortest_mean_longest_bond_Å": [1.828, 1.908, 2.048], "least_and_most_Bader_charge": [2.48, 2.5]}, "N": {"least_and_most_Bader_charge": [-2.51, -1.8]}, "Sc": {"ions_by_number_of_neighbours": {"4": 15, "5": 3}, "shortest_mean_longest_bond_Å": [2.002, 2.092, 2.561], "least_and_most_Bader_charge": [1.86, 1.92]}}}}, "gap_on_the_k-mesh,_which_misses_Γ,_in_a_single_domain_and_with_the_walls_eV": {"r²SCAN+rVV10": [3.79, 3.69], "HSE06": [4.7, 4.59]}, "structure_in_r²SCAN+rVV10": {"about": "The atoms within 2.9 Å of the plane where the domains were joined, in Å.", "cell": [[9.949, 0.0, 0.0], [0.0, 9.856, 0.0], [-0.075, 1.62, 25.608]], "atoms": ["Al -0.345 6.455 -1.918", "N 2.805 6.679 -1.874", "Al -0.334 -0.038 -1.908", "N 2.650 -0.210 -2.000", "Al -0.362 3.383 -1.916", "N 2.873 3.330 -2.087", "Al 4.701 6.524 -1.900", "N 7.722 6.366 -1.988", "Sc 4.774 -0.042 -1.882", "N 7.714 0.117 -1.789", "Al 4.730 3.343 -1.915", "N 7.691 3.317 -1.914", "Al 2.112 8.159 -1.012", "N 0.093 8.154 -0.948", "Sc 2.208 1.630 -1.172", "N 0.128 1.668 -1.250", "Sc 2.322 4.943 -0.954", "N 0.174 4.920 -0.917", "Sc 7.393 8.151 -0.911", "N 5.307 8.052 -1.019", "Al 7.210 1.733 -0.991", "N 5.267 1.786 -0.926", "Al 7.107 4.870 -1.026", "N 5.133 4.932 -0.973", "Al 0.319 8.153 1.004", "N 2.308 8.117 0.885", "Sc -0.023 1.682 0.867", "N 2.046 1.690 0.836", "Al 0.297 5.007 1.004", "N 2.190 5.039 1.076", "Sc 5.092 8.253 1.016", "N 7.172 8.352 1.138", "Al 5.386 1.735 0.962", "N 7.434 1.698 0.964", "Al 5.275 4.877 0.928", "N 7.191 4.793 0.857", "Sc 2.627 9.946 1.893", "N -0.225 9.713 1.956", "Sc 2.678 3.273 1.913", "N -0.238 3.473 1.966", "Al 2.812 6.555 1.885", "N -0.223 6.597 1.904", "Al 7.777 9.908 1.941", "N 4.721 10.130 1.930", "Al 7.801 3.356 1.902", "N 4.770 3.290 1.761", "Sc 7.655 6.517 1.902", "N 4.748 6.407 1.923"]}, "run_times": ["r²SCAN+rVV10 relaxation of the unit cell, with starts or steps proposed by the learned potential PET-MAD, and its Berry phases (4 atoms): 26 s on 8 vCPUs (AMD EPYC).", "r²SCAN+rVV10 relaxations and elastic bands of a clean wall in the DFT code, with starts or steps proposed by the learned potential PET-MAD (36 atoms): 259 s on 8 vCPUs (AMD EPYC).", "r²SCAN+rVV10 single points, with a search for lower electronic states, 2 runs (36 to 216 atoms): 39 to 2,019 s each on 8 vCPUs (AMD EPYC).", "r²SCAN+rVV10 relaxations of the alloy's two single domains, in the DFT code, with starts or steps proposed by the learned potential PET-MAD (216 atoms): 439 s on 8 vCPUs (AMD EPYC).", "r²SCAN+rVV10 relaxations of the alloy with the wall at one place, in the DFT code, with starts or steps proposed by the learned potential PET-MAD, 5 runs (216 atoms): 227 to 276 s each on 8 vCPUs (AMD EPYC).", "r²SCAN+rVV10 elastic bands of one step of the wall, in the DFT code, with starts or steps proposed by the learned potential PET-MAD, 3 runs (216 atoms): 1,700 to 2,624 s each on 8 vCPUs (AMD EPYC).", "r²SCAN+rVV10 elastic band in the DFT code, repeated with more images, with starts or steps proposed by the learned potential PET-MAD (216 atoms): 1,538 s on 8 vCPUs (AMD EPYC).", "r²SCAN relaxation of the unit cell, with starts or steps proposed by the learned potential PET-MAD, and its Berry phases (4 atoms): 22 s on 8 vCPUs (AMD EPYC).", "r²SCAN single points, with a search for lower electronic states (216 atoms): 2,042 s on 8 vCPUs (AMD EPYC).", "PBEsol relaxation of the unit cell, with starts or steps proposed by the learned potential PET-MAD, and its Berry phases (4 atoms): 20 s on 8 vCPUs (AMD EPYC).", "PBEsol single points, with a search for lower electronic states (216 atoms): 435 s on 8 vCPUs (AMD EPYC).", "LDA relaxation of the unit cell, with starts or steps proposed by the learned potential PET-MAD, and its Berry phases (4 atoms): 17 s on 8 vCPUs (AMD EPYC).", "LDA single points, with a search for lower electronic states (216 atoms): 409 s on 8 vCPUs (AMD EPYC).", "HSE06 relaxation of the unit cell, with starts or steps proposed by the learned potential PET-MAD (4 atoms): 19 s on 8 vCPUs (AMD EPYC).", "HSE06 single points, with a search for lower electronic states (216 atoms): 162 s on one H200."]}